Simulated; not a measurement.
{"formula": "Gd3Ni7B2", "space_group": "P6_3/mmc", "property": "plasma frequency and Fermi velocity", "method": {"name": "r²SCAN", "program": "The DFT code and BoltzTraP2 26.3.1", "known_error": "In our tests on 28 metals, its plasma frequencies missed the measured ones by 13% in the median and were mostly too high, most of all in the magnets Fe and FeSn, at 1.7 and 2.6 times the measured."}, "notes": ["BoltzTraP2 interpolated the bands from 229 irreducible k-points. The sums over the Fermi surface are at 300 K, without spin–orbit coupling. The plasma frequency is Drude's, unscreened. All electrons are taken to have one mean free path λ, which isn't calculated. Correlations that make electrons heavier are left out.", "These are the figures of the magnetic order that is given, and can change much with that order.", "The remaining notes are on the crystal's structure and ground state.", "r²SCAN can choose the wrong magnetic order in a metal."], "caution": "The crystal's structure or ground state is in some doubt; see the notes after the results.", "values": {"plasma_frequency_eV": 2.34, "rms_fermi_velocity_1e5_m_per_s": 2.64, "resistivity_times_mean_free_path_1e-16_ohm_m2": 25.1, "lowest_plasma_frequency_eV": 2.28, "highest_plasma_frequency_eV": 2.46, "resistivity_times_mean_free_path_along_best_axis_1e-16_ohm_m2": 24.6, "resistivity_times_mean_free_path_along_worst_axis_1e-16_ohm_m2": 25.3, "spin_polarisation_of_current_percent": 14}, "structure": {"cell": {"a": 5.083, "c": 14.214}, "sites": [["Gd", "2c", "1/3", "2/3", 0.25], ["Gd", "4f", "1/3", "2/3", 0.0315], ["Ni", "2a", 0, 0, 0], ["Ni", "12k", 0.1652, 0.3304, 0.6503], ["B", "2b", 0, 0, 0.25], ["B", "2d", "1/3", "2/3", 0.75]], "relaxed_in": "r²SCAN", "starting_structure": "a calculated one from the Materials Project"}, "ground_state": {"method": "r²SCAN", "program": "dft", "energy_above_hull_meV_per_atom": 0, "magnetic_order": "ferrimagnetic", "kind_of_order_is_decided_in_this_method": false}, "notes_on_the_results": {"notes": ["The plasma frequency is 2.28 eV in the ab plane and 2.46 along c, with a root mean square of 2.34.", "The resistivity times λ is 25.3 × 10⁻¹⁶ Ω m² in the ab plane and 24.6 along c, with a harmonic mean of 25.1.", "The mean plasma frequency is 1.77 eV for the majority spin and 1.54 eV for the minority spin, which add in squares. In these sums the two spins have 0.22 and 0.18 states per eV and atom, with root-mean-square velocities of 2.69 and 2.57 × 10⁵ m/s. With one relaxation time, the current's spin polarisation is 14%, in favour of the majority spin.", "The remaining notes are on the crystal's structure and ground state.", "The magnetic order is undecided, since the lowest states are too close to rank with confidence."]}, "run_times": {"this_property": ["r²SCAN single point with band energies, 8 runs (24 atoms, 400 k-points, spin-polarised): from 61 s (bands at 91 k-points) to 2.6 min (bands at 160 k-points) on 16 vCPUs (AMD EPYC), summing to 13 min.", "BoltzTraP2, band interpolation and Boltzmann transport, 3 runs (24 atoms): from 5 s (25 bands, 43 irreducible k-points) to 6 s (26 bands, 229 irreducible k-points) on 4 vCPUs (AMD EPYC), summing to 17 s.", "Together these used 3.4 vCPU-hours."]}}